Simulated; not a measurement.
{"material": "In(101) on CaO(001) (rock salt structure)", "family": "metal films on oxides and halides", "design": {"metal": "In(101)", "substrate": "CaO(001)"}, "interface": "In(101) on CaO(001) (rock salt structure)", "metal_structure": "body-centred tetragonal", "model": "A clean film on a clean face, at 0 K. It is strained to a common cell with at least six of its atoms to a layer, and never to a smaller one or a multiple of that, even where the two lattices match, so it usually meets the face at many different sites. The work of adhesion is the work to part them, or twice the metal's surface energy if that is less. The contact angle follows from it by the Young–Dupré equation.", "method": "r²SCAN+rVV10 with PAW at 450 eV, in the DFT code. The learned potential PET-MAD searched for the face's reconstruction and the film's placing, and DFT relaxed the lowest that it found, with the ceramic's lower half held and the film's outer layers rigid. There is no dipole correction. Each material's crystal and surface energy, and an insulator's band edges, were calculated once beforehand, and aren't among this design's timed runs.", "check_against_measurements": {"summary": "The work of adhesion was compared with published wetting, mostly read at second hand (Harding 1970, Ogino 1973, Li 1992, Gladkikh 2015, and others). Nearly all is of liquid drops, whose works were divided by 0.78, the median ratio of the liquids' measured tensions to the calculated surface energies. On 46 pairs, changes were 0.73 J/m² off, against 0.84 for predicting none, but changes of substrate alone were no better than predicting none, and Fe, Co and Ni on silica came out about 1 J/m² too low. So the least change is supported only for a change of metal. A single contact angle, fitted to all pairs, does better, at 0.60. Pairs that reacted in the laboratory were left out, though some are allowed here, such as Ti on MgO. The angle was not scored, and the height and the barrier are unchecked. Three pairs that were found later, on Y₂O₃ and BaTiO₃, were missed by 0.4 to 0.6 J/m², and leave those figures nearly as they are. Only 16 of the listed crystals were compared, so the rest are unchecked, as are films of Sb, Bi and compounds.", "properties": {"work of adhesion": {"bar": "missed, with an error in a change of 0.73 J/m² where at most 0.45 was allowed, and 73% of signs right where 80% were needed", "least_change_taken_as_resolved": "0.8 J/m²"}}, "failed": {"a work of adhesion's change between two substrates": "an error in a change of 0.68 J/m², against a bar of 0.45 and 0.60 for predicting no change"}}, "caution": "Some of these results are doubtful; see the notes after them.", "work_of_adhesion_J_per_m2": 0.64, "work_to_part_J_per_m2": 0.64, "work_to_part_before_sides_relax_J_per_m2": 0.88, "work_to_part_by_PET_MAD_J_per_m2": 0.39, "given_back_as_sides_relax_J_per_m2": {"film": 0.2, "ceramic": 0.05}, "contact_angle_degrees": 76, "metal_surface_energy_J_per_m2": 0.52, "ceramic_surface_energy_mean_of_both_faces_J_per_m2": 0.93, "first_layer_above_highest_ceramic_atom_angstrom": 2.78, "first_layer_to_nearest_ceramic_atom": {"In–Ca": {"least_angstrom": 3.27, "mean_angstrom": 3.4, "film_atoms": 12, "film_atoms_near_the_least": 11, "near_means_within_angstrom": 0.35}, "In–O": {"least_angstrom": 2.4, "mean_angstrom": 3.0, "film_atoms": 12, "film_atoms_near_the_least": 7, "near_means_within_angstrom": 0.35}}, "in_the_top_angstrom_of_a_cell_of_the_bare_face": "1 Ca and 1 O", "area_angstrom2": 114.2, "film_principal_strains": [0.0384, -0.0349], "angle_as_laid_between_film_shortest_in_plane_bond_and_face_shortest_repeat_degrees": 45.0, "k_mesh": [3, 2, 1], "electron_barrier_with_HSE06_edges_eV": 2.2, "ceramic_HSE06_gap_on_its_mesh_eV": 5.31, "barrier_range_over_the_middle_atoms_eV": 0.38, "barrier_definition": "The bulk's HSE06 conduction edge, lined up on the electrostatic potential at the slab's middle atoms, less the slab's r²SCAN+rVV10 Fermi level. The range is the span of those atoms' line-ups. That span is between single sites of a thin, relaxed slab, and isn't the mean's error. In 173 test designs the innermost atoms alone moved the mean by at most about 0.25 eV.", "bulk_HSE06_and_r2SCAN_edges_seconds_on_16_CPUs": 8, "structure_relaxed_by_PET_MAD": {"cell_angstrom": [[-6.76, 6.76, 0.0], [-10.139, -6.76, 0.0], [0.0, 0.0, 29.312]], "elements": ["Ca", "Ca", "Ca", "Ca", "Ca", "Ca", "Ca", "Ca", "Ca", "Ca", "O", "O", "O", "O", "O", "O", "O", "O", "O", "O", "Ca", "Ca", "Ca", "Ca", "Ca", "Ca", "Ca", "Ca", "Ca", "Ca", "O", "O", "O", "O", "O", "O", "O", "O", "O", "O", "Ca", "Ca", "Ca", "Ca", "Ca", "Ca", "Ca", "Ca", "Ca", "Ca", "O", "O", "O", "O", "O", "O", "O", "O", "O", "O", "Ca", "Ca", "Ca", "Ca", "Ca", "Ca", "Ca", "Ca", "Ca", "Ca", "O", "O", "O", "O", "O", "O", "O", "O", "O", "O", "In", "In", "In", "In", "In", "In", "In", "In", "In", "In", "In", "In", "In", "In", "In", "In", "In", "In", "In", "In", "In", "In", "In", "In", "In", "In", "In", "In", "In", "In", "In", "In", "In", "In", "In", "In", "In", "In", "In", "In", "In", "In", "In", "In", "In", "In", "In", "In"], "positions_angstrom": [[-11.829, 1.689, 5.5], [-8.45, -1.69, 5.5], [-8.45, 1.689, 5.5], [-8.45, 5.069, 5.5], [-5.07, -1.69, 5.5], [-5.07, 1.689, 5.5], [-5.07, 5.069, 5.5], [-1.69, 1.689, 5.5], [-11.829, -1.69, 5.5], [-8.45, -5.07, 5.5], [-6.76, -3.38, 5.522], [-10.139, -0.001, 5.522], [-10.139, 3.379, 5.522], [-3.38, -0.001, 5.522], [-6.76, -0.001, 5.522], [-6.76, 3.379, 5.522], [-6.76, 6.759, 5.522], [-3.38, 3.379, 5.522], [-13.519, -0.001, 5.522], [-10.139, -3.38, 5.522], [-13.519, 0.0, 7.859], [-10.139, -3.38, 7.859], [-10.139, 0.0, 7.859], [-10.139, 3.38, 7.859], [-6.76, -3.38, 7.859], [-6.76, 0.0, 7.859], [-6.76, 3.38, 7.859], [-3.38, 0.0, 7.859], [-3.38, 3.38, 7.859], [0.0, 0.0, 7.859], [-11.829, 1.69, 7.859], [-8.45, -1.69, 7.859], [-8.45, 1.69, 7.859], [-8.45, 5.07, 7.859], [-5.07, -1.69, 7.859], [-5.07, 1.69, 7.859], [-5.07, 5.07, 7.859], [-1.69, 1.69, 7.859], [-11.829, -1.69, 7.859], [-8.45, -5.07, 7.859], [-11.829, 1.687, 10.255], [-8.45, -1.691, 10.249], [-8.444, 1.682, 10.256], [-8.447, 5.081, 10.266], [-5.069, -1.677, 10.251], [-5.065, 1.686, 10.251], [-5.074, 5.068, 10.264], [-1.692, 1.69, 10.254], [-11.82, -1.699, 10.261], [-8.457, -5.058, 10.265], [-6.751, -3.393, 10.298], [-10.148, 0.01, 10.302], [-10.132, 3.379, 10.287], [-3.374, -0.012, 10.294], [-6.758, 0.011, 10.284], [-6.768, 3.392, 10.306], [0.013, -0.006, 10.314], [-3.384, 3.403, 10.296], [-13.524, 0.001, 10.298], [-10.141, -3.383, 10.296], [-13.505, 0.002, 12.634], [-10.151, -3.38, 12.719], [-10.082, -0.054, 12.697], [-10.161, 3.382, 12.614], [-6.784, -3.307, 12.681], [-6.737, -0.004, 12.685], [-6.727, 3.351, 12.68], [-3.395, 0.054, 12.72], [-13.508, -3.431, 12.678], [-16.935, 0.038, 12.701], [-11.826, 1.681, 12.648], [-8.448, -1.69, 12.534], [-8.448, 1.694, 12.666], [-8.446, 5.075, 12.689], [-5.059, -1.689, 12.61], [-5.069, 1.69, 12.565], [-15.215, -1.679, 12.699], [-11.829, -5.068, 12.553], [-11.834, -1.689, 12.672], [-8.444, -5.061, 12.691], [-22.269, 2.063, 15.7], [-21.679, -2.006, 15.302], [-19.269, 2.41, 15.869], [-18.736, -1.941, 15.091], [-17.247, 0.283, 16.163], [-16.066, 4.268, 15.977], [-15.079, -1.686, 15.161], [-14.848, 1.676, 15.152], [-24.044, -0.508, 15.954], [-18.741, 5.344, 15.207], [-21.921, -5.066, 15.071], [-25.533, 1.876, 15.164], [-23.084, 3.388, 18.428], [-20.854, 0.954, 18.372], [-20.036, 4.494, 18.324], [-18.648, -1.285, 18.447], [-17.744, 2.325, 18.548], [-16.986, 5.704, 18.506], [-15.416, -0.043, 18.512], [-14.617, 3.266, 18.473], [-24.061, 0.168, 18.712], [-12.438, 1.06, 18.171], [-21.792, -2.24, 18.426], [-19.581, -4.472, 18.252], [-24.435, 2.083, 21.113], [-22.181, -0.17, 21.113], [-21.336, 3.21, 21.113], [-19.928, -2.423, 21.113], [-19.083, 0.956, 21.113], [-18.238, 4.336, 21.113], [-16.83, -1.297, 21.113], [-15.985, 2.083, 21.113], [-25.28, -1.297, 21.113], [-13.732, -0.17, 21.113], [-23.026, -3.55, 21.113], [-20.773, -5.803, 21.113], [-22.523, 1.853, 23.812], [-20.27, -0.4, 23.812], [-19.425, 2.98, 23.812], [-18.017, -2.653, 23.812], [-17.172, 0.727, 23.812], [-16.327, 4.107, 23.812], [-14.919, -1.526, 23.812], [-14.074, 1.853, 23.812], [-23.368, -1.526, 23.812], [-18.58, 6.36, 23.812], [-21.115, -3.78, 23.812], [-25.621, 0.727, 23.812]]}, "structure_relaxed_by_DFT": {"cell_angstrom": [[-6.76, 6.76, 0.0], [-10.139, -6.76, 0.0], [0.0, 0.0, 29.312]], "elements": ["Ca", "Ca", "Ca", "Ca", "Ca", "Ca", "Ca", "Ca", "Ca", "Ca", "O", "O", "O", "O", "O", "O", "O", "O", "O", "O", "Ca", "Ca", "Ca", "Ca", "Ca", "Ca", "Ca", "Ca", "Ca", "Ca", "O", "O", "O", "O", "O", "O", "O", "O", "O", "O", "Ca", "Ca", "Ca", "Ca", "Ca", "Ca", "Ca", "Ca", "Ca", "Ca", "O", "O", "O", "O", "O", "O", "O", "O", "O", "O", "Ca", "Ca", "Ca", "Ca", "Ca", "Ca", "Ca", "Ca", "Ca", "Ca", "O", "O", "O", "O", "O", "O", "O", "O", "O", "O", "In", "In", "In", "In", "In", "In", "In", "In", "In", "In", "In", "In", "In", "In", "In", "In", "In", "In", "In", "In", "In", "In", "In", "In", "In", "In", "In", "In", "In", "In", "In", "In", "In", "In", "In", "In", "In", "In", "In", "In", "In", "In", "In", "In", "In", "In", "In", "In"], "positions_angstrom": [[-11.829, 1.689, 5.5], [-8.45, -1.69, 5.5], [-8.45, 1.689, 5.5], [-8.45, 5.069, 5.5], [-5.07, -1.69, 5.5], [-5.07, 1.689, 5.5], [-5.07, 5.069, 5.5], [-1.69, 1.689, 5.5], [-11.829, -1.69, 5.5], [-8.45, -5.07, 5.5], [-6.76, -3.38, 5.522], [-10.139, -0.001, 5.522], [-10.139, 3.379, 5.522], [-3.38, -0.001, 5.522], [-6.76, -0.001, 5.522], [-6.76, 3.379, 5.522], [-6.76, 6.759, 5.522], [-3.38, 3.379, 5.522], [-13.519, -0.001, 5.522], [-10.139, -3.38, 5.522], [-13.519, 0.0, 7.859], [-10.139, -3.38, 7.859], [-10.139, 0.0, 7.859], [-10.139, 3.38, 7.859], [-6.76, -3.38, 7.859], [-6.76, 0.0, 7.859], [-6.76, 3.38, 7.859], [-3.38, 0.0, 7.859], [-3.38, 3.38, 7.859], [0.0, 0.0, 7.859], [-11.829, 1.69, 7.859], [-8.45, -1.69, 7.859], [-8.45, 1.69, 7.859], [-8.45, 5.07, 7.859], [-5.07, -1.69, 7.859], [-5.07, 1.69, 7.859], [-5.07, 5.07, 7.859], [-1.69, 1.69, 7.859], [-11.829, -1.69, 7.859], [-8.45, -5.07, 7.859], [-11.831, 1.685, 10.251], [-8.454, -1.69, 10.241], [-8.444, 1.679, 10.249], [-8.445, 5.081, 10.26], [-5.071, -1.677, 10.252], [-5.062, 1.688, 10.241], [-5.071, 5.067, 10.26], [-1.689, 1.696, 10.243], [-11.822, -1.697, 10.258], [-8.456, -5.057, 10.261], [-6.749, -3.385, 10.28], [-10.144, 0.01, 10.28], [-10.136, 3.381, 10.274], [-3.378, -0.015, 10.28], [-6.755, 0.003, 10.27], [-6.768, 3.386, 10.284], [0.012, -0.004, 10.289], [-3.382, 3.395, 10.272], [-13.525, 0.002, 10.28], [-10.138, -3.382, 10.274], [-13.507, -0.006, 12.609], [-10.161, -3.37, 12.694], [-10.098, -0.053, 12.674], [-10.149, 3.367, 12.581], [-6.798, -3.318, 12.647], [-6.752, 0.0, 12.659], [-6.72, 3.341, 12.644], [-3.386, 0.068, 12.682], [-13.498, -3.424, 12.658], [-16.93, 0.046, 12.666], [-11.832, 1.682, 12.609], [-8.45, -1.688, 12.512], [-8.456, 1.692, 12.632], [-8.441, 5.077, 12.644], [-5.058, -1.693, 12.635], [-5.069, 1.687, 12.531], [-15.213, -1.689, 12.654], [-11.827, -5.063, 12.523], [-11.836, -1.685, 12.621], [-8.444, -5.061, 12.658], [-22.366, 1.993, 15.773], [-21.654, -1.919, 15.159], [-19.379, 2.464, 15.903], [-18.697, -1.904, 15.03], [-17.302, 0.38, 16.109], [-16.181, 4.247, 15.996], [-15.159, -1.713, 15.135], [-14.84, 1.697, 15.158], [-24.113, -0.591, 15.906], [-18.808, 5.435, 15.298], [-21.954, -5.008, 15.068], [-25.566, 1.898, 15.192], [-23.115, 3.509, 18.366], [-20.824, 1.025, 18.364], [-20.09, 4.616, 18.31], [-18.762, -1.293, 18.329], [-17.751, 2.425, 18.495], [-17.089, 5.857, 18.415], [-15.49, 0.036, 18.438], [-14.673, 3.446, 18.448], [-24.062, 0.282, 18.595], [-12.548, 1.224, 18.188], [-21.86, -2.172, 18.296], [-19.633, -4.406, 18.216], [-24.396, 2.018, 20.96], [-22.143, -0.235, 20.96], [-21.298, 3.145, 20.96], [-19.89, -2.488, 20.96], [-19.044, 0.892, 20.96], [-18.2, 4.272, 20.96], [-16.791, -1.361, 20.96], [-15.946, 2.018, 20.96], [-25.241, -1.361, 20.96], [-13.693, -0.235, 20.96], [-22.988, -3.615, 20.96], [-20.734, -5.868, 20.96], [-22.484, 1.789, 23.659], [-20.231, -0.464, 23.659], [-19.386, 2.915, 23.659], [-17.978, -2.718, 23.659], [-17.133, 0.662, 23.659], [-16.288, 4.042, 23.659], [-14.88, -1.591, 23.659], [-14.035, 1.789, 23.659], [-23.329, -1.591, 23.659], [-18.541, 6.295, 23.659], [-21.076, -3.844, 23.659], [-25.582, 0.662, 23.659]]}, "notes_on_the_results": {"warnings": ["The first layer's atoms have moved sideways against one another by 0.9 Å in rms, so that layer has turned or rearranged under the rest of the film, and the results are for that structure. In PET-MAD this placing takes 0.39 J/m² to part, against a median of 0.38 for all 16."]}, "run_times": ["search of a film's placings with PET-MAD (128 atoms): 126 s on 16 vCPUs (AMD EPYC).", "r²SCAN+rVV10 relaxation of a slab, 5 runs (48 to 128 atoms): 65 to 767 s each on 16 vCPUs (AMD EPYC, Intel Xeon).", "r²SCAN+rVV10 levels of a slab (128 atoms): 84 s on 16 vCPUs (AMD EPYC)."]}